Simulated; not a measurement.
{"material": "amorphous Hf₇₇Ti₁₃Si₁₀ oxide", "nominal_atomic_percent": {"Hf": 25.67, "O": 66.67, "Si": 3.33, "Ti": 4.33}, "how_its_cells_were_made": "The learned potential PET-MAD-S 1.6 cooled 6 melts of about 100 atoms (starting temperature 4200 to 4500 K) at 93 to 98 K/ps, with its pressure corrected to DFT's, to 45% of their starting temperature, and then to 300 K in a few ps. VASP, in r²SCAN+rVV10 without spin, then relaxed each glass's atoms and volume at 0 K. Springs kept the hot anions from pairing. So fast a quench leaves more disorder than a real glass has, and the composition may really crystallise or unmix.", "cell": "Number 1 of 6. One cell's values scatter about the glass's.", "atoms_in_the_cell": {"Hf": 26, "O": 66, "Si": 3, "Ti": 4}, "structure": {"method": "A learned potential's quench, last relaxed in r²SCAN+rVV10 by our DFT code.", "cubic_cell_side_angstrom": 10.636, "positions_angstrom": {"Hf": [[3.65, 7.73, 3.71], [4.08, 9.12, 0.87], [8.2, 1.15, 9.82], [8.78, 2.07, 2.21], [6.35, 10.22, 3.73], [1.54, 7.88, 9.23], [1.69, 3.24, 7.17], [0.7, 10.47, 0.56], [7.17, 8.83, 0.28], [1.72, 2.96, 1.56], [3.39, 1.45, 9.37], [3.48, 4.72, 9.33], [9.51, 10.43, 4.47], [2.64, 0.28, 3.88], [6.01, 6.56, 8.63], [5.18, 1.71, 1.59], [6.32, 4.0, 7.0], [6.95, 7.51, 5.47], [9.22, 9.01, 8.36], [1.01, 5.76, 4.33], [1.47, 8.62, 5.91], [5.62, 9.67, 8.24], [6.88, 4.04, 10.63], [4.35, 5.3, 1.68], [3.4, 3.64, 4.41], [10.09, 4.66, 10.06]], "O": [[2.41, 7.0, 5.11], [5.97, 9.83, 1.69], [3.99, 5.58, 3.63], [3.08, 9.3, 2.56], [4.82, 2.9, 10.38], [0.38, 6.55, 0.21], [4.09, 0.11, 8.15], [7.72, 7.59, 1.76], [7.96, 9.12, 4.65], [3.04, 6.59, 9.31], [6.46, 0.02, 9.82], [10.14, 4.71, 5.45], [6.04, 0.35, 5.64], [8.72, 9.77, 10.27], [8.67, 3.15, 9.85], [5.32, 3.79, 5.15], [7.24, 5.83, 6.69], [7.73, 3.54, 5.54], [1.63, 1.21, 7.89], [10.02, 6.39, 2.74], [4.43, 7.29, 1.74], [1.35, 4.25, 8.88], [7.27, 6.0, 4.02], [5.3, 8.35, 9.85], [9.68, 1.08, 0.71], [7.54, 10.2, 7.55], [5.27, 5.53, 10.4], [3.49, 3.02, 8.04], [2.66, 1.93, 5.1], [9.56, 5.05, 8.15], [1.74, 1.63, 10.48], [2.2, 4.56, 5.78], [4.06, 0.52, 0.48], [3.91, 3.1, 2.42], [6.96, 4.7, 8.79], [8.64, 3.89, 3.22], [1.6, 4.02, 3.32], [5.54, 8.38, 4.21], [0.0, 7.14, 5.5], [10.49, 7.41, 8.12], [10.04, 1.8, 3.81], [1.75, 6.88, 2.62], [9.57, 0.92, 8.43], [6.7, 2.18, 3.23], [0.31, 9.6, 9.37], [4.78, 5.21, 7.7], [2.77, 4.53, 0.63], [2.34, 9.18, 10.6], [6.84, 2.07, 7.62], [10.46, 10.05, 6.66], [2.31, 8.63, 7.63], [0.13, 8.82, 1.62], [0.78, 9.93, 4.33], [8.55, 1.15, 5.69], [10.63, 2.26, 6.46], [7.68, 7.71, 9.23], [6.27, 4.57, 2.03], [10.56, 3.55, 1.09], [8.25, 0.2, 2.9], [7.11, 2.09, 0.81], [4.6, 0.68, 3.3], [3.16, 9.38, 5.08], [5.7, 7.96, 7.1], [8.53, 7.87, 6.74], [1.58, 1.01, 2.26], [8.4, 5.27, 0.61]], "Si": [[0.14, 0.86, 7.4], [0.43, 7.23, 1.72], [7.23, 0.87, 6.59]], "Ti": [[6.78, 3.89, 3.87], [9.49, 6.26, 6.84], [9.44, 3.07, 5.09], [8.21, 6.02, 2.38]]}}, "density": {"method": "The volume that VASP's r²SCAN+rVV10 gave after the learned potential's quench.", "known_error": "It was 4% from the measured density (root mean square) in 45 oxide glasses and dense films.", "g_per_cm3": 8.24}, "thermal_conductivity": {"method": "Calculated by the harmonic theory of Allen and Feldman, in r²SCAN+rVV10 without spin, by our plane-wave PAW DFT code. That relaxed the cell's atoms again at its volume, to 0.003 eV/Å, and found its force constants by perturbation theory, at 500 eV and Γ. They were interpolated to 4×4×4 wavevectors, with the long-ranged forces of the Born charges. A mode's diffusivity sums its couplings to the others by the heat flux, and we gave that sum's delta function a Gaussian's standard deviation of 1.2 meV, which is four spacings of the lower half of the modes. The modes have Bose–Einstein statistics, and the structure is frozen at every temperature. Anharmonicity, the long free paths of sound waves, any electrons' heat and a film's interfaces are left out.", "known_error": "It usually reads low, and it failed its check on films. For about 55 bulk oxide glasses at room temperature, it gave a median 0.8 of the measured value, and 0.65 to 1.1 for eight in ten. About a quarter of those were measured as diffusivities, which we multiplied by our own heat capacities. For 19 oxide and nitride films the median was 0.8 too, but that range was 0.5 to 1.6, and it predicted the changes between one laboratory's films no better than assuming none. In–Zn and In–Ga–Zn oxides read 0.45 to 0.75, and no oxide of Hf or Zr could be checked. Other temperatures are nearly unchecked, and the cold values can be much lower still, as Si₃N₄'s was at 100 K.", "cautions": ["Some of these results are doubtful; see the notes after them."], "at_300_k_w_per_m_k": 0.831, "along_x_y_and_z_at_300_k_w_per_m_k": [0.797, 0.877, 0.82], "by_temperature_w_per_m_k": {"100 K": 0.406, "150 K": 0.56, "200 K": 0.68, "250 K": 0.768, "300 K": 0.831, "400 K": 0.912, "500 K": 0.957, "600 K": 0.985}, "notes_on_the_results": {"cautions": ["In this cell, some interpolated modes away from Γ are imaginary, and are left out."]}}, "dielectric_response": {"method": "Perturbation theory in r²SCAN+rVV10 by our DFT code, on a shifted 2×2×2 mesh, with the ions' part from the harmonic modes at Γ. One soft mode can dominate that part in a cell.", "known_error": "These weren't themselves checked against measurements. In 356 oxide cells both constants were a median 2% above those of a method in VASP, whose static constant erred by about 25% against measured oxides. That one was 1.6 to 1.8 times too high for five of nine films with much La or Zr, and only 0.4 to 0.6 of the four highest measured constants, those of Nb₂O₅, SrTa₂O₆, LaLuO₃ and a bismuth borate.", "electronic_dielectric_constant": 4.36, "static_dielectric_constant": 23.3, "mean_born_charges_e": {"Hf": 5.07, "O": -2.45, "Si": 3.55, "Ti": 4.74}}, "run_times": ["r²SCAN+rVV10 relaxation, perturbation theory with a field and Allen–Feldman sums in our DFT code (99 atoms): 817 s on 16 vCPUs (AMD EPYC)."]}